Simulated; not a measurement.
{"formula": "Ti3RuPd4", "space_group": "P4/mmm", "property": "orbital make-up of the electronic states", "method": {"name": "r²SCAN, with Löwdin's projections of the states", "program": "our DFT code", "known_error": "In our tests on 61 crystals, our DFT code and VASP agreed within 0.05 eV on a centre and 1 point on a share nine times in ten, but another choice of orbitals often changes a share by 10 to 60% of itself, and typically moves a centre by 0.1 eV, or by 0.3 for an early metal's d and 0.7 for a metal's p."}, "notes": ["Our DFT code projects the states on free atoms' orbitals, made orthogonal by Löwdin's method, and our own script averages over energy, so counts and shares are approximate.", "A shell's centre is the mean energy of the middle 80% of its filled states, over all its element's atoms, and its marks are the means around their 10% and 90% points. Its count includes its share of the bonds, so a formally empty shell has one too.", "Energies are from the Fermi level, and states are counted down to −12 eV, or −17 for Ti 3d. A shell may have gaps between its marks, so its centre is a mean and needn't be a level. Weight in a distant band can pull a mark far out, and the centre too.", "Densities of states are of both spins, and are converged to about 5%, except beside narrow peaks and in dips. Those at the Fermi level are averaged over about 0.1 eV, so beside a steep edge they take in its tail.", "The rest of the states lies in shells that aren't named, such as most elements' outer s, or in no orbital, as between the atoms. Most metals' empty p shells aren't projected on, so their neighbours' counts and shares take in part of that weight."], "structure": {"cell": {"a": 3.181, "c": 11.874}, "sites": [["Ti", "1a", 0, 0, 0], ["Ti", "2h", 0.5, 0.5, 0.3708], ["Ru", "1b", 0, 0, 0.5], ["Pd", "2g", 0, 0, 0.2591], ["Pd", "2h", 0.5, 0.5, 0.117]], "relaxed_in": "r²SCAN", "starting_structure": "a calculated one, made by putting other elements into a structure from the Materials Project or the Crystallography Open Database and relaxing it with the learned potential PET-OMat"}, "values": {"filled_shells": {"Ti 3d": {"electrons_per_atom": 2.7, "centre_eV": -2.5, "lower_mark_eV": -4.8, "upper_mark_eV": -0.3}, "Ru 4d": {"electrons_per_atom": 7.4, "centre_eV": -2.82, "lower_mark_eV": -4.4, "upper_mark_eV": -1.5}, "Pd 4d": {"electrons_per_atom": 9.2, "centre_eV": -3.48, "lower_mark_eV": -5.0, "upper_mark_eV": -1.6}}, "states_at_the_fermi_level_per_eV_per_atom": 0.47, "mean_states_per_eV_per_atom_in_ranges_from_the_fermi_level": {"−1.5 to 0 eV": 0.66, "−0.3 to 0 eV": 0.58, "0 to 0.3 eV": 0.42, "0 to 1.5 eV": 1.05}, "shares_at_the_fermi_level_percent": {"Ti 3d": 52, "Pd 4d": 16, "Ru 4d": 4, "the rest": 28}, "states_at_the_fermi_level_per_eV_per_atom_of_its_element": {"Ti 3d": 0.66, "Ru 4d": 0.17, "Pd 4d": 0.15}}, "ground_state": {"method": "r²SCAN", "program": "our DFT code", "energy_above_hull_meV_per_atom": 26, "magnetic_order": "none"}, "notes_on_the_results": {"notes": ["Within 1.5 eV of the Fermi level the density of states, per eV and atom and averaged over about 0.1 eV, is highest (2.00) at +1.45 eV. Within 1.5 eV of the Fermi level it is lowest (0.41) at +0.15 eV."]}, "run_times": {"this_property": ["Our DFT code, r²SCAN single point with density of states (8 atoms, 363 k-points, 2,646-point k-mesh for the density of states): 17 s on 16 vCPUs (AMD EPYC)."]}}